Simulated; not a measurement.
{"formula": "CmVS3", "space_group": "Pnma", "property": "relaxed structure and formation energy", "method": {"name": "r²SCAN", "program": "dft", "known_error": "On compounds of Pa to Cm in our tests, with or without rVV10, it missed over 50 measured formation enthalpies by 0.07 to 0.08 eV per atom and 147 volumes by 2.2% on average."}, "notes": ["DFT took every step of the relaxation. No distortion of lower symmetry was looked for, except any that an order of spins or orbitals brings, so the crystal may be unstable against one.", "The values with spin–orbit coupling rest on a further run, with no atom moved and the spins started along c. All the others leave it out. With Pa to Cm we haven't tested the coupling's effect on the formation energy against measurement, and it can differ much between functionals and between programs.", "The hull is built from a list of measured and predicted phases of these elements, in the same method. Most of those were relaxed by a learned potential and then loosely by DFT, which in a few left the potential's cell as it was.", "In our tests the cohesive energies of 22 transition metals missed by 0.4 eV per atom on average, and a compound carries its elements' errors in proportion.", "In our tests the cohesive energies of Th to Cm missed by up to 1 eV per atom.", "The density takes Cm's mass number as 247.", "A label such as S1 counts that element's sites, in the structure's order.", "Our list of phases has no other structure of this formula, so none was compared.", "Nearly all the compounds of Cm from which the hull is built are copies of like elements' compounds, so a missing competing phase is likelier than usual.", "Curium has no stable isotope, so this crystal is radioactive.", "r²SCAN can choose the wrong magnetic order, or give one to a crystal that really has none."], "caution": "Some of these results are doubtful; see the notes after them.", "values": {"formation_energy_eV_per_atom": -1.734, "energy_above_hull_meV_per_atom": 17, "cohesive_energy_eV_per_atom": 5.2, "band_gap_eV": 0.3, "gap_is_direct": false, "least_direct_gap_eV": 0.44, "density_g_per_cm3": 6.94, "volume_Å3_per_atom": 18.85, "magnetic_order": "ferrimagnetic", "kind_of_order_is_decided_in_this_method": true, "net_moment_μB_per_formula_unit": 5.0, "formation_energy_with_spin_orbit_eV_per_atom": -1.719, "band_gap_with_spin_orbit_eV": 0.28, "dimensions_of_bonding": 3, "is_polar": false, "nearest_neighbours_Å": {"V–S": 2.29, "Cm–S": 2.89}, "neighbours": {"Cm": "9 S at 2.89 to 3.13 Å", "V": "6 S at 2.29 to 2.50 Å and 2 V at 3.11 Å [VS₆ octahedron, angles 80 to 101°]", "S1": "1 V at 2.46 Å and 4 Cm (2 at 2.92 and 2 at 2.98 Å)", "S2": "2 V at 2.50 Å (98° apart) and 3 Cm (2 at 2.89 and 1 at 2.97 Å)", "S3": "3 V (1 at 2.29 and 2 at 2.44 Å) and 2 Cm at 2.92 and 3.13 Å"}, "shortest_distances_of_other_pairs_Å": {"Cm–V": 3.51, "Cm–Cm": 3.76}, "lowest_mixture_of_other_formulas": [{"formula": "Cm2S3", "space_group": "Pnma", "share_of_atoms": 0.5, "formation_energy_eV_per_atom": -2.266, "structure_is_by_analogy": true}, {"formula": "V5S8", "space_group": "C2/m", "share_of_atoms": 0.325, "formation_energy_eV_per_atom": -1.2, "structure_is_from": "the Materials Project"}, {"formula": "V3S4", "space_group": "C2/m", "share_of_atoms": 0.175, "formation_energy_eV_per_atom": -1.304, "structure_is_from": "the Materials Project"}], "energy_above_that_mixture_meV_per_atom": 17}, "structure": {"cell": {"a": 7.7, "b": 3.759, "c": 13.029}, "sites": [["Cm", "4c", 0.0816, 0.25, 0.1688], ["V", "4c", 0.3582, 0.25, 0.9547], ["S", "4c", 0.1997, 0.25, 0.7907], ["S", "4c", 0.3357, 0.25, 0.5071], ["S", "4c", 0.4774, 0.25, 0.1154]], "relaxed_in": "r²SCAN", "before_relaxation": {"source": "a guess, made by putting other elements into another crystal's structure, with its cell estimated from like compounds, by learned potentials and a fit to DFT's volumes", "space_group": "Pnma", "cell": {"a": 7.708, "b": 3.742, "c": 12.989}, "sites": [["Cm", "4c", 0.0862, 0.25, 0.1702], ["V", "4c", 0.3549, 0.25, 0.9542], ["S", "4c", 0.1974, 0.25, 0.79], ["S", "4c", 0.3385, 0.25, 0.5061], ["S", "4c", 0.4801, 0.25, 0.1151]]}}, "notes_on_the_results": {"notes": ["Through its 9 S, Cm shares faces with 4 Cm and 1 V, edges with 2 Cm and 4 V, and corners with 4 Cm and 5 V. Through its 6 S, V shares a face with 1 Cm, edges with 4 Cm and 4 V, and corners with 5 Cm.", "The formation energy is relative to antiferromagnetic distorted double hcp Cm, bcc V and orthorhombic S₈.", "The relaxed crystal is itself among the listed phases, one built by analogy with a form of SmCrS₃.", "The band gap runs from the top of the valence bands at a point near k = (0.2, 0, 0.33) in the minority spin to the bottom of the conduction bands at Γ in the other. At their nearest, the two edges' k-points lie 0.23 Å⁻¹ apart. The least direct gap within one spin lies at a point near k = (0.06, 0, 0.22). Here k is in the reciprocal axes of the conventional cell.", "Spin–orbit coupling changes the gap by at most a third, and on average narrows the direct gaps by under a third of the least one, so the bands are taken not to be inverted by it.", "Without a U, the gap in r²SCAN of a compound with moments on an open d shell can be several times too narrow."]}, "run_times": {"relaxation_and_ground_state": ["r²SCAN single point, 13 runs (20 atoms, spin-polarised): from 75 s to 3.2 min (both of those: 36 k-points, light settings) on 4 vCPUs (Intel Xeon), summing to 26 min.", "r²SCAN single point, 47 runs (spin-polarised): from 10 s to 72 s (both of those: 20 atoms, 36 k-points, light settings) on 16 vCPUs, summing to 32 min.", "r²SCAN relaxation, 3 runs (20 atoms, spin-polarised): from 2.1 min (60 k-points, 7 steps) to 9.5 min (120 k-points, 7 steps) on 16 vCPUs (Intel Xeon), summing to 14 min.", "r²SCAN single point with band energies, 4 runs (20 atoms, spin-polarised): from 45 s (36 k-points, bands at 18 k-points) to 1.8 min (120 k-points, bands at 97 k-points) on 16 vCPUs (Intel Xeon), summing to 5.1 min.", "r²SCAN+SOC single point with band energies, 2 runs (20 atoms, 36 k-points): 7.3 min (bands at 18 k-points) and 15 min (with a search for the band edges over many further k-points) on 16 vCPUs (Intel Xeon).", "Together these used 22 vCPU-hours."]}}